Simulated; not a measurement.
{"formula": "LiTl2NbS4", "space_group": "Fddd", "property": "refractive index and optical absorption", "method": {"name": "r²SCAN+rVV10 by independent particles, moved to HSE06's gap, without excitons, local fields, phonons or spin–orbit coupling", "program": "dft", "known_error": "In our tests on 54 crystals with direct gaps over 1.2 eV, it missed the refractive index measured below the gap by 3% on average, while Abbe numbers were about a quarter too high, and absorption near the edge was often only half the measured."}, "notes": ["If p, d or f levels of Tl form a band edge, spin–orbit coupling mixes them, which can brighten a weak or forbidden transition, though not one that parity forbids.", "The onsets share the error of HSE06's gap. In our tests on 150 semiconductors to which it gave 1 to 4 eV, HSE06 missed the measured gap by 0.3 eV on average, and was up to about 1 eV too narrow in ionic ones.", "Coordinates of k are in the reciprocal axes of the conventional cell.", "The remaining notes are on the crystal's structure and ground state.", "The gap in r²SCAN+rVV10 is typically 20 to 30% too narrow, by our tests."], "caution": "Some of these results are doubtful; see the notes after them.", "values": {"refractive_index_at_long_wavelengths": 2.49, "electronic_permittivity": 6.19, "refractive_index_at_589_nm": 2.68, "refractive_index_at_589_nm_by_polarisation": {"along a": 2.63, "along b": 2.65, "along c": 2.77}, "birefringence_at_long_wavelengths": 0.103, "birefringence_at_589_nm": 0.135, "abbe_number": 9.4, "onset_of_direct_absorption_at_1_per_μm_eV": 3.09, "onset_above_band_gap_eV": 0.26, "onset_of_direct_absorption_at_10_per_μm_eV": 3.28, "direct_absorption_at_589_nm_per_μm": 0, "efficiency_of_an_ideal_solar_cell_0.5_μm_thick_by_direct_absorption_percent": 3.4}, "structure": {"origin_choice": 2, "cell": {"a": 5.946, "b": 12.869, "c": 22.157}, "sites": [["Li", "8a", 0.125, 0.125, 0.125], ["Tl", "16g", 0.125, 0.125, 0.4482], ["Nb", "8b", 0.125, 0.125, 0.625], ["S", "32h", 0.0993, 0.2744, 0.934]], "relaxed_in": "r²SCAN+rVV10", "starting_structure": "a calculated one, made by putting other elements into a structure from the Materials Project or the Crystallography Open Database and relaxing it with the learned potential PET-OMat"}, "ground_state": {"method": "r²SCAN+rVV10", "program": "dft", "energy_above_hull_meV_per_atom": 47, "magnetic_order": "none"}, "notes_on_the_results": {"notes": ["Every transition is moved up by 0.49 eV, which makes the least direct gap 2.96 eV, as in HSE06. The band gap in HSE06 is 2.82 eV, and without phonons nothing is absorbed between the two.", "The transition across r²SCAN+rVV10's least direct gap, at a point near k = (0.2, 0, 0), is forbidden or nearly so: its Kane energy 2|p|²/m is under 0.01 eV. The first transition at that point whose mean Kane energy is 1 eV or more lies 1.06 eV higher.", "The polarisations' onsets lie close together: their spread, from where one reaches 1 per μm to where all do, is 0.05 eV.", "Up to 10 eV, the mean ε₂, smoothed by 0.1 eV, has peaks of 9.9 at 4.1 eV, 9.3 at 4.7 eV and 10 at 5.8 eV.", "Sunlight (AM1.5G) offers 2.9 mA/cm² above the band gap of 2.82 eV, of which a film 500 nm thick on a mirror, with no reflection at its front, absorbs 1.5 by direct transitions. With only the radiative loss of a perfect absorber with that gap, a film's efficiency would be 3.4%.", "Spin–orbit coupling, which is left out, narrows the least direct gap by 0.08 eV, and may move the onsets by as much."]}, "run_times": {"this_property": ["HSE06 single point with band energies (16 atoms, 30 k-points, bands at 7 k-points): 30 s on 16 vCPUs (AMD EPYC).", "r²SCAN+rVV10 single point with independent-particle optics (16 atoms, 48 k-points, 24-point k-mesh for the optics, 153 bands, k·p interpolation between the k-points): 89 s on 4 vCPUs (Intel Xeon).", "r²SCAN+rVV10 single point with independent-particle optics (16 atoms, 48 k-points, 1 k-point for the optics, 39 empty bands): 53 s on 4 vCPUs (Intel Xeon).", "Together these used 17 vCPU-minutes."]}}